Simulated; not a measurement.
{"formula": "Cs4BiSbCl12", "space_group": "I4_1/amd", "property": "lattice thermal conductivity", "of": {"temperature_K": 600}, "method": {"name": "the phonons' Boltzmann equation with three-phonon, four-phonon and isotope scattering, and wave-like tunnelling between branches, on forces from r²SCAN+rVV10", "program": "The DFT code, phono3py 4.13 and FourPhonon 1.3, with our own scripts for the force constants", "known_error": "In our tests near 300 K, some in PBEsol, crystals that were too anharmonic for this method or had imaginary modes came out at 0.3 to 4 times the measured value."}, "notes": ["The crystal is taken as perfectly ordered, and any mixing of its elements on one kind of site, as in a solid solution, would usually lower the conductivity, and greatly if their masses differ widely.", "An element's sites are numbered in the order in which the structure lists them.", "Wavevectors q are in the reciprocal axes of the conventional cell.", "The vibrations are calculated without spin–orbit coupling, which can shift them with such heavy atoms."], "caution": "Some of these results are doubtful; see the notes after them.", "structure": {"origin_choice": 2, "cell": {"a": 10.331, "c": 20.942}, "sites": [["Cs", "16f", 0.2304, 0, 0], ["Bi", "4a", 0, 0.75, 0.125], ["Sb", "4b", 0, 0.25, 0.375], ["Cl", "8e", 0, 0.25, 0.004], ["Cl", "8e", 0, 0.25, 0.2603], ["Cl", "16h", 0, 0.0119, 0.1302], ["Cl", "16h", 0, 0.0178, 0.3759]], "relaxed_in": "r²SCAN+rVV10", "starting_structure": "a calculated one from the Materials Project"}, "values": {"conductivity_W_per_m_K": null}, "ground_state": {"method": "r²SCAN+rVV10", "program": "dft", "energy_above_hull_meV_per_atom": 0, "magnetic_order": "none"}, "notes_on_the_results": {"notes": ["The conductivity isn't settled, since in displacements as large as thermal motion's at 600 K the cubic forces are 33.6% of the harmonic ones, and we trust force constants of the lattice at rest only up to 30%. The fitted force constants give no imaginary phonon.", "Its phonons' widths are on average 18.2% of their frequencies, counting none as over 100%, where we trust this perturbation theory only up to 8%. Without four-phonon scattering, whose calculated rates are unsure once they are so high, the mean width would be 9.3%. The solution itself came to 0.26 W/(m K), as a mean over directions. That and the figures below may be far off, and count as no values. In our tests, crystals that were too anharmonic mostly came out at 0.4 to 0.9 times their measured conductivities, but CuI at 4 times. The force constants were fitted to the forces in 40 randomly displaced supercells, with Born charges found by perturbation theory with r²SCAN.", "By direction, the solution came to 0.25 W/(m K) in the plane of a and b, and 0.28 along c.", "The heat capacity is 1.32 MJ/(m³ K). In displacements as large as classical thermal motion's, the cubic forces are 34% of the harmonic ones. The strongest bonds set that figure, which says little of a loosely held atom. Over all the modes, most of which carry little heat, the phonons' widths are on average 18.2% of their frequencies, and would be 9.3% without four-phonon scattering. Four-phonon collisions make 20% of the scattering of those that carry the heat.", "Half of the heat is carried by phonons below 21 cm⁻¹, and nine tenths below 44, in a spectrum that reaches 341 and whose widest gap runs from 248 to 280. Half is carried by free paths of over 5.4 nm, in modes that hold 0.52% of the heat capacity. Half is carried by phonons that are faster than 1.3 km/s, and half by those that live longer than 3.0 ps. These medians follow whichever modes still carry the heat, so more scattering can raise them.", "By frequency, in steps of 20 cm⁻¹ from zero, the shares of the heat are 48, 40, 5, 1, 0, 0, 1, 0 and 0%, with 5% above 180. By branch, counted from the lowest at each wavevector, the first 6 carry 24, 19, 31, 5, 3 and 2%, and the other 102 together 16%.", "These are the 8 modes with the largest shares of the heat on this mesh of 150 wavevectors, each with its number of equivalent wavevectors, its frequency, speed and lifetime, and their joint share: branch 3 at q = (1/5, 0, 1/3), ×8, 21 cm⁻¹, 2.4 km/s, 4.2 ps, 7.2%; branch 3 at q = (0, 0, 1/3), ×2, 13 cm⁻¹, 2.5 km/s, 15 ps, 6.7%; branch 3 at q = (1/5, 0, 0), ×4, 15 cm⁻¹, 2.2 km/s, 7.0 ps, 6.6%; branch 1 at q = (1/5, 0, 1/3), ×8, 10 cm⁻¹, 1.2 km/s, 10 ps, 4.5%; branch 3 at q = (1/5, 1/5, 1/3), ×8, 27 cm⁻¹, 2.2 km/s, 2.8 ps, 3.6%; branch 1 at q = (1/5, 0, 0), ×4, 10 cm⁻¹, 1.5 km/s, 6.9 ps, 3.1%; branch 2 at q = (1/5, 0, 1/3), ×8, 13 cm⁻¹, 1.6 km/s, 3.9 ps, 2.8%; branch 2 at q = (1/5, 0, 0), ×4, 10 cm⁻¹, 1.6 km/s, 5.9 ps, 2.8%. The modes nearest Γ also stand for the longer waves that the mesh misses, so their shares, and those of the lowest frequencies, depend on the mesh. The four-phonon rates are sampled at random, so the lifetime and share of a mode that is scattered mostly that way can be far off.", "It would be 12% higher without four-phonon scattering, the same with one isotope of each element, and the same by relaxation times. Tunnelling between modes gives 60% of it, or 0.16 W/(m K), which is left out of the shares of the heat above. Our own correction for the longest sound waves, which phono3py's mesh samples poorly, gives 7% of the conductivity. In grains of 100 nm, whose walls scatter every phonon, it is 0.26 W/(m K), or 100% as much. That includes 0.16 W/(m K) of tunnelling, which was calculated again with the walls' scattering added to the modes' widths. Of the heat in those grains, tunnelling aside, half is carried below 21 cm⁻¹ and nine tenths below 47, and the lowest three branches carry 71%. With tunnelling, the conductivity within such a grain is 0.25 W/(m K) along a, 0.25 along b and 0.27 along c. Tunnelling isn't calculated again for the mean values without four-phonon scattering and with one isotope of each element, but is held at 0.16 W/(m K).", "By the fitted force constants, the lowest optical mode at Γ is 38 cm⁻¹, moving the atoms mostly perpendicular to c, with 33% of its kinetic energy on Cs, 31% on Bi and 26% on Cl; and the lowest mode of the waves that double the cell, at q = (1/2, 0, 1/2), is 21 cm⁻¹, with 42% of its kinetic energy on Cs, 28% on Bi and 27% on Cl (14% on Cl3). Under 40 cm⁻¹ the fit can be off by tens of cm⁻¹, and can hide a weak instability. A mode can be low because its atoms are heavy, so these shares needn't show which atom is held most loosely.", "At 600 K its phonons are strongly damped. Heat then also shifts their frequencies, which is left out, and can change the value by a third or more.", "A separate calculation of its harmonic spectrum, by frozen waves, found no imaginary mode at its own wavevectors.", "The remaining notes are on the crystal's structure and ground state.", "The ground state's band edges weren't searched for again with spin–orbit coupling, so its gap with that may be too wide.", "Spin–orbit coupling narrows the gap in r²SCAN+rVV10 little, if at all. In our tests on such compounds of Pb, Bi or Po, that gap was typically 20 to 30% narrower than HSE06's, which may itself be too wide."]}, "run_times": {"this_property": ["Drawing of randomly displaced supercells: 1 s on 4 vCPUs (AMD EPYC).", "r²SCAN+rVV10 single point, 44 runs: from 19 s (108 atoms, 2 k-points) to 1.8 min (180 atoms, 4 k-points) on 16 vCPUs (AMD EPYC), summing to 35 min.", "r²SCAN DFPT permittivity and Born charges with their ground state (36 atoms, 3×3×3 k-mesh, further k-points of its own for the field's response): 41 s on 16 vCPUs (AMD EPYC).", "phono3py and FourPhonon, phonon Boltzmann transport with three-phonon scattering and randomly sampled four-phonon processes, after a fit of force constants to given forces (36 atoms, 150 three-phonon q-points): 5.0 min on 16 vCPUs (AMD EPYC).", "Together these used 11 vCPU-hours."]}}